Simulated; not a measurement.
{"formula": "YGa2Sn2", "space_group": "Cmcm", "property": "Mössbauer parameters", "of": {"nucleus": "119Sn"}, "method": {"name": "r²SCAN", "program": "dft", "known_error": "In our tests its isomer shifts missed 27 measured ones by 0.12 mm/s on average, and its splittings were typically a quarter off, and too large for tin(II)."}, "notes": ["The parameters are for atoms at rest. Velocities are for the γ ray of 23.87 keV. The splitting has the sign of eQVzz, for the excited level's tabulated quadrupole moment Q of −132 mb (Stone, IAEA, INDC(NDS)-0833, 2021). A site's number counts its element's sites in the structure's order.", "The isomer shift is against CaSnO₃ or SnO₂, from the density at the nucleus by a straight line that is fitted to the measured shifts of 27 sites. How well it ranks similar crystals hasn't been tested.", "Spin–orbit coupling is left out, which can move the gradients at and beside Sn. In our tests it moved some heavy elements' by next to nothing, and Bi's in Bi₂Se₃ by over half.", "The remaining notes are on the crystal's structure and ground state.", "r²SCAN puts grey tin, the reference for Sn, about 0.1 eV per atom too far below white tin, the metal (against the real difference in Mehl et al., arXiv:2010.07168). So a metal's formation energy can be about 0.1 eV too high for each Sn atom, as our fit to measured intermetallics also finds, with a wide scatter. That changes its energy above the hull only where elemental Sn is a competing phase."], "structure": {"cell": {"a": 4.586, "b": 21.138, "c": 4.648}, "sites": [["Y", "4c", 0, 0.1344, 0.25], ["Ga", "4c", 0, 0.5374, 0.25], ["Ga", "4c", 0, 0.9711, 0.25], ["Sn", "4c", 0, 0.3761, 0.25], ["Sn", "4c", 0, 0.7512, 0.25]], "relaxed_in": "r²SCAN", "starting_structure": "a calculated one from the Alexandria database"}, "values": {"sites": {"Sn1": {"isomer_shift_mm_per_s": 2.43, "quadrupole_splitting_mm_per_s": -1.86, "Vzz_1e21_V_per_m2": 22.4, "asymmetry": 0.11, "Vzz_axis": "along b"}, "Sn2": {"isomer_shift_mm_per_s": 2.41, "quadrupole_splitting_mm_per_s": 0.82, "Vzz_1e21_V_per_m2": -9.81, "asymmetry": 0.27, "Vzz_axis": "along b"}}, "mean_isomer_shift_mm_per_s": 2.42}, "ground_state": {"method": "r²SCAN", "program": "dft", "energy_above_hull_meV_per_atom": 159, "magnetic_order": "none"}, "notes_on_the_results": {"notes": ["By Löwdin's projections, Sn1's valence shell holds 1.44 s and 2.44 p electrons, of which the p orbital along the axis of Vzz holds 0.64 electrons, and the two across it 0.90 each on average; Sn2's valence shell holds 1.53 s and 2.61 p electrons, of which the p orbital along the axis of Vzz holds 0.96 electrons, and the two across it 0.83 each on average. These counts move charge from anions to cations, so they compare only between sites with like neighbours, and to about 0.03 electron. In our tests such counts followed large changes of a gradient, but not always those of about 10%. In a few test crystals an s electron was worth about +3.6 mm/s of shift, and a p electron −0.4."]}, "run_times": {"this_property": ["r²SCAN single point with electric field gradients, 2 runs (10 atoms): 12 s (800 k-points) and 26 s (1,760 k-points) on 16 vCPUs (AMD EPYC).", "r²SCAN single point (10 atoms, 432 k-points): 33 s on 4 vCPUs (AMD EPYC).", "Together these used 12 vCPU-minutes."]}}